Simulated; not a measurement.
{"formula": "Zr2Mn3", "space_group": "Fdd2", "property": "Bader charges", "method": {"name": "r²SCAN, with Bader's analysis of the density", "program": "our DFT code", "known_error": "In our tests on over 100 crystals, our DFT code's and VASP's mean charges of an element differed by 0.01 e in the median, and by about 0.3 e at most, in perchlorates, where our DFT code's match a calculation with all the electrons."}, "notes": ["A Bader charge is not an oxidation state: in a salt it's usually smaller, and in an alloy it also counts how the atoms share the space.", "Our own script averages the atoms' charges, and gives any maximum of the density on a bond between two like atoms of a non-metal or metalloid to those atoms.", "Electrons between the atoms, as in an electride, count as an atom's unless the density has a maximum there.", "The remaining notes are on the crystal's structure and ground state.", "r²SCAN can give a metal moments that are too large, or that the real one lacks, and can choose the wrong order.", "r²SCAN's large moments on Mn made several metals' volumes over 5% too large in our tests."], "caution": "The crystal's structure or ground state is in some doubt; see the notes after the results.", "structure": {"cell": {"a": 9.647, "b": 13.755, "c": 5.43}, "sites": [["Zr", "16b", 0.0723, 0.1953, 0], ["Mn", "8a", 0, 0, 0.1424], ["Mn", "16b", 0.0717, 0.1163, 0.5076]], "relaxed_in": "r²SCAN", "starting_structure": "a calculated one from the Alexandria database"}, "values": {"mean_charges_e": {"Zr": 1.09, "Mn": -0.73}, "mean_basin_volumes_Å3": {"Zr": 16.9, "Mn": 18.7}}, "ground_state": {"method": "r²SCAN", "program": "our DFT code", "energy_above_hull_meV_per_atom": 108, "magnetic_order": "ferrimagnetic"}, "notes_on_the_results": {"notes": ["The remaining notes are on the crystal's structure and ground state.", "The crystal's relaxation moved far from the starting structure."]}, "run_times": {"this_property": ["Our DFT code, r²SCAN single point with Bader charges (10 atoms, 500 k-points, spin-polarised): 52 s on 16 vCPUs (AMD EPYC)."]}}